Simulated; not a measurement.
{"formula": "GeIrSe4", "space_group": "C2/m", "property": "plasma frequency and Fermi velocity", "method": {"name": "r²SCAN+rVV10", "program": "The DFT code and BoltzTraP2 26.3.1", "known_error": "In our tests on 28 metals, its plasma frequencies missed the measured ones by 13% in the median and were mostly too high, most of all in the magnets Fe and FeSn, at 1.7 and 2.6 times the measured."}, "notes": ["BoltzTraP2 interpolated the bands from 3692 irreducible k-points. The sums over the Fermi surface are at 300 K, without spin–orbit coupling. The plasma frequency is Drude's, unscreened. All electrons are taken to have one mean free path λ, which isn't calculated. Correlations that make electrons heavier are left out."], "values": {"plasma_frequency_eV": 2.42, "rms_fermi_velocity_1e5_m_per_s": 2.41, "resistivity_times_mean_free_path_1e-16_ohm_m2": 22.7, "lowest_plasma_frequency_eV": 1.78, "highest_plasma_frequency_eV": 3.11, "resistivity_times_mean_free_path_along_best_axis_1e-16_ohm_m2": 14.2, "resistivity_times_mean_free_path_along_worst_axis_1e-16_ohm_m2": 44.1}, "structure": {"cell": {"a": 11.465, "b": 3.634, "c": 6.394, "beta": 102.11}, "sites": [["Ge", "2a", 0, 0, 0], ["Ir", "2d", 0, 0.5, 0.5], ["Se", "4i", 0.119, 0, 0.3824], ["Se", "4i", 0.3743, 0, 0.137]], "relaxed_in": "r²SCAN+rVV10", "starting_structure": "a calculated one from the Alexandria database"}, "ground_state": {"method": "r²SCAN+rVV10", "program": "dft", "energy_above_hull_meV_per_atom": 70, "magnetic_order": "none"}, "notes_on_the_results": {"notes": ["The plasma frequency is 3.11 eV along b, 2.18 at 14° from c and 1.78 at 14° from the normal to the bc plane, with a root mean square of 2.42. On their own k-mesh, these sums have 0.84 states per eV and atom at the Fermi level.", "The resistivity times λ is 14.2 × 10⁻¹⁶ Ω m² along b, 25.6 at 12° from c and 44.1 at 12° from the normal to the bc plane, with a harmonic mean of 22.7."]}, "run_times": {"this_property": ["r²SCAN+rVV10 single point with band energies, 8 runs (6 atoms, 392 k-points): from 9 s (bands at 181 k-points) to 23 s (bands at 1,846 k-points) on 16 vCPUs (AMD EPYC), summing to 2.0 min.", "BoltzTraP2, band interpolation and Boltzmann transport, 3 runs (6 atoms, 4 bands): from 3 s (181 irreducible k-points) to 7 s (1,334 irreducible k-points) on 4 vCPUs (Intel Xeon), summing to 13 s.", "BoltzTraP2, band interpolation and Boltzmann transport (6 atoms, 4 bands, 3,692 irreducible k-points): 31 s on 32 vCPUs (AMD EPYC).", "Together these used 49 vCPU-minutes."]}}